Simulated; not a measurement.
{"formula": "Sc2RuAg3", "space_group": "P4/mmm", "property": "orbital make-up of the electronic states", "method": {"name": "r²SCAN, with Löwdin's projections of the states", "program": "our DFT code", "known_error": "In our tests on 61 crystals, our DFT code and VASP agreed within 0.05 eV on a centre and 1 point on a share nine times in ten, but another choice of orbitals often changes a share by 10 to 60% of itself, and typically moves a centre by 0.1 eV, or by 0.3 for an early metal's d and 0.7 for a metal's p."}, "notes": ["Our DFT code projects the states on free atoms' orbitals, made orthogonal by Löwdin's method, and our own script averages over energy, so counts and shares are approximate.", "A shell's centre is the mean energy of the middle 80% of its filled states, over all its element's atoms, and its marks are the means around their 10% and 90% points. Its count includes its share of the bonds, so a formally empty shell has one too.", "Energies are from the Fermi level, and states are counted down to −12 eV, or −17 for Sc 3d. A shell may have gaps between its marks, so its centre is a mean and needn't be a level. Weight in a distant band can pull a mark far out, and the centre too.", "Densities of states are of both spins, and are converged to about 5%, except beside narrow peaks and in dips. Those at the Fermi level are averaged over about 0.1 eV, so beside a steep edge they take in its tail.", "The d shell of Sc is wide enough to take in part of the neighbours' states, so its weight in the filled states and at the Fermi level can be too high."], "caution": "Some of these results are doubtful; see the notes after them.", "values": {"filled_shells": {"Sc 3d": {"electrons_per_atom": 1.8, "centre_eV": -2.07, "lower_mark_eV": -4.5, "upper_mark_eV": -0.5}, "Ru 4d": {"electrons_per_atom": 7.5, "centre_eV": -2.2, "lower_mark_eV": -3.3, "upper_mark_eV": -1.3}, "Ag 4d": {"electrons_per_atom": 9.8, "centre_eV": -5.04, "lower_mark_eV": -6.1, "upper_mark_eV": -3.8}}, "states_at_the_fermi_level_per_eV_per_atom": 0.34, "mean_states_per_eV_per_atom_in_ranges_from_the_fermi_level": {"−1.5 to 0 eV": 0.47, "−0.3 to 0 eV": 0.34, "0 to 0.3 eV": 0.37, "0 to 1.5 eV": 0.57}, "shares_at_the_fermi_level_percent": {"Sc 3d": 35, "Ru 4d": 11, "Ag 4d": 5, "the rest": 49}, "states_at_the_fermi_level_per_eV_per_atom_of_its_element": {"Sc 3d": 0.36, "Ru 4d": 0.23, "Ag 4d": 0.034}}, "structure": {"cell": {"a": 3.286, "c": 9.883}, "sites": [["Sc", "2g", 0, 0, 0.1532], ["Ru", "1c", 0.5, 0.5, 0], ["Ag", "1b", 0, 0, 0.5], ["Ag", "2h", 0.5, 0.5, 0.3366]], "relaxed_in": "r²SCAN", "starting_structure": "a calculated one, made by putting other elements into a structure from the Materials Project or the Crystallography Open Database and relaxing it with the learned potential PET-OMat"}, "ground_state": {"method": "r²SCAN", "program": "our DFT code", "energy_above_hull_meV_per_atom": 12, "magnetic_order": "none"}, "notes_on_the_results": {"notes": ["Within 1.5 eV of the Fermi level the density of states, per eV and atom and averaged over about 0.1 eV, is highest (0.99) at the upper end of that range. Within 1.5 eV of the Fermi level it is lowest (0.32) at +0.60 eV.", "The rest of the states lies in shells that aren't named, such as most elements' outer s, or in no orbital, as between the atoms. At the Fermi level it is so large that the named shells are a poor description. Most metals' empty p shells aren't projected on, so their neighbours' counts and shares take in part of that weight."]}, "run_times": {"this_property": ["Our DFT code, r²SCAN single point with density of states (6 atoms, 484 k-points, 2,800-point k-mesh for the density of states): 35 s on 4 vCPUs (AMD EPYC)."]}}